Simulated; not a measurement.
{"formula": "PtS2", "space_group": "P-3m1", "property": "the phonon spectrum, its stability, and the vibrational entropy and zero-point energy", "method": {"name": "harmonic phonons, starting from the crystal as relaxed in r²SCAN+rVV10", "program": "dft", "settings": {"functional": "r2SCAN"}, "run_in": "r²SCAN+rVV10", "as_run": ["Harmonic phonons with r²SCAN+rVV10, by frozen waves at 13 distinct wavevectors, interpolated by phonopy from a superlattice that is at least 14 Å across. The LO–TO splitting is from Born charges and ε∞ found by perturbation theory with r²SCAN."], "by_quantity": ["standard entropy: r²SCAN+rVV10, harmonic, at 298 K", "heat capacity: r²SCAN+rVV10, harmonic, at constant volume, at 298 K", "highest phonon at Γ without LO–TO splitting: r²SCAN+rVV10, harmonic"], "in_general": "Force constants come from frozen waves, after relaxing the crystal again if the functional is another, and the LO–TO splitting from Born charges. Anharmonicity is left out, so a structure that heat keeps stable can have imaginary modes. Soft modes depend strongly on the cell, and therefore on the functional. Nine in ten simple crystals' entropies lie within 6% of measured ones (76 tests; CRC Handbook; Robie and Hemingway, 1995). The DFT code gives the forces and Born charges. Our own scripts find the force constants and frequencies at the calculated wavevectors. phonopy interpolates between them, and the scripts sum over its modes."}, "notes": ["Harmonic phonons with r²SCAN+rVV10, by frozen waves at 13 distinct wavevectors, interpolated by phonopy from a superlattice that is at least 14 Å across. The LO–TO splitting is from Born charges and ε∞ found by perturbation theory with r²SCAN.", "Dispersion: every mode's frequency in cm⁻¹ along three lines from Γ, in the reciprocal axes of the conventional cell, up to the wave that doubles the primitive cell. A point with * is interpolated. At ζ = 0 the modes have the field of a long wave along that line."], "structure": {"cell": {"a": 3.552, "c": 5.127}, "sites": [["Pt", "1a", 0, 0, 0], ["S", "2d", "1/3", "2/3", 0.2391]], "relaxed_in": "r²SCAN+rVV10", "starting_structure": "a measured one from the Crystallography Open Database"}, "values": {"has_no_imaginary_phonon_by_r²SCAN+rVV10": true, "lowest_optical_phonon_at_Γ_(negative_if_imaginary)_by_r²SCAN+rVV10_in_cm⁻¹": 305, "highest_phonon_at_Γ_without_the_LO_shift_by_r²SCAN+rVV10_in_cm⁻¹": 344, "lowest_phonon_among_the_waves_that_double_the_cell_(negative_if_imaginary)_by_r²SCAN+rVV10_in_cm⁻¹": 34, "most_imaginary_phonon_(negative_or_0_if_there_is_none)_by_r²SCAN+rVV10_in_cm⁻¹": 0, "top_of_the_phonon_spectrum_by_r²SCAN+rVV10_in_cm⁻¹": 371, "mean_phonon_frequency_by_r²SCAN+rVV10_in_cm⁻¹": 253, "ratio_of_the_lowest_phonon_gap's_upper_edge_to_its_lower_(1_if_there_is_no_gap)_by_r²SCAN+rVV10": 1.39, "zero-point_energy_by_r²SCAN+rVV10_in_meV_per_atom": 47.1, "vibrational_entropy_at_298_K_by_r²SCAN+rVV10_in_J/(K·mol_of_atoms)": 25.0, "harmonic_heat_capacity_at_298_K_by_r²SCAN+rVV10_in_J/(K·mol_of_atoms)": 21.7}, "notes_on_the_results": {"notes": ["Stability: no mode is imaginary at the wavevectors that were calculated, and the interpolation finds none between them, though it can miss a weak instability to a uniform strain.", "At Γ the optical modes are at 305 (×2), 310 (×2), 327 and 344 cm⁻¹. That is without the field of a longitudinal wave, which raises no mode above the highest. The whole spectrum's top is 371 cm⁻¹.", "On the zone's boundary, where a wave doubles the cell, the lowest mode at each point is 34 cm⁻¹ at A, 109 cm⁻¹ at L and 114 cm⁻¹ at M. The softest has 79% of its kinetic energy on Pt and 21% on S, and moves the atoms mostly perpendicular to c. Pt moves furthest.", "Branches, with each element's share of their kinetic energy: 3 from 0 to 198 cm⁻¹ (84% Pt, 16% S); 6 from 276 to 371 cm⁻¹ (92% S). The gap between them is 78 cm⁻¹ wide, and the frequency of its upper edge is 1.39 times that of its lower edge.", "The mean frequency is 253 cm⁻¹. By element it is 153 for Pt and 304 for S. At 298 K the root-mean-square displacement along one axis, averaged over all directions, is 0.081 Å for Pt and 0.090 Å for S.", "The zero-point energy is 47.1 meV per atom, and the vibrational free energy, with it, is 10 meV per atom at 298 K, −96 at 600 K and −295 at 1000 K. At 298 K the entropy is 25.0 and the heat capacity at constant volume 21.7 J/(K·mol of atoms), which is 87% of 3R. These leave out anharmonicity and thermal expansion.", "Along (ζ, 0, 0), ζ = 0: 0 (×3), 305 (×2), 310, 327, 327, 344; ζ = 1/8*: 25, 41, 69, 307, 310, 310, 326, 328, 350; ζ = 1/4: 62, 86, 133, 301, 306, 321, 326, 332, 359; ζ = 3/8*: 98, 122, 180, 285, 294, 325, 333, 335, 360; ζ = 1/2: 114, 137, 198, 276, 286, 324, 338, 339, 356.", "Along (ζ, ζ, 0), ζ = 0: as above; ζ = 1/6*: 62, 107, 146, 298, 308, 321, 326, 327, 362; ζ = 1/4: 97, 151, 181, 286, 302, 309, 321, 327, 368; ζ = 1/3*: 110, 177 (×2), 290 (×2), 302, 320 (×2), 371; ζ = 1/2: 114, 137, 198, 276, 286, 324, 338, 339, 356.", "Along (0, 0, ζ), ζ = 0: 0 (×3), 305 (×2), 310 (×2), 328, 344; ζ = 1/8*: 14, 14 (×2), 303 (×2), 316 (×2), 329, 344; ζ = 1/4: 25 (×3), 301 (×2), 325 (×2), 331, 344; ζ = 3/8*: 32 (×2), 33, 301 (×2), 332 (×2), 335, 344; ζ = 1/2: 34 (×2), 35, 301 (×2), 335 (×2), 336, 343."]}, "run_times": {"this_calculation": ["r²SCAN+rVV10 single point, 5 runs (3 atoms, 1,152 k-points): 9 to 99 s each on 4 vCPUs (Intel Xeon), summing to 4.9 min.", "r²SCAN+rVV10 single point, 38 runs: from 23 s (6 atoms, 576 k-points) to 2.1 min (12 atoms, 288 k-points) on 16 vCPUs, summing to 40 min.", "r²SCAN DFPT permittivity and Born charges with their ground state (3 atoms, 450 k-points, 576-point k-mesh for the field's response in a reduced basis): 3.8 min on 4 vCPUs (Intel Xeon).", "phonopy, phonon spectrum and thermal properties from given force constants (3 atoms): 2 s on 4 vCPUs (Intel Xeon).", "phonopy, phonon dispersion from given force constants (3 atoms): 2 s on 4 vCPUs (Intel Xeon).", "Together these used 11 vCPU-hours."]}}